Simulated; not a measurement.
{"formula": "AsOF", "space_group": "P2_1", "property": "second-order optical susceptibility", "method": {"name": "r²SCAN perturbation theory to third order, for the electrons at low frequency with the ions held, on the structure from r²SCAN+rVV10", "program": "The DFT code, with our own scripts for the figures over directions", "known_error": "In our tests on 17 crystals with gaps over 1.5 eV in r²SCAN, a main entry was typically 15% from the one measured with infrared light and at worst 3 times it, in NaNO₂, and small entries were far rougher."}, "notes": ["The response has local fields but no excitons, and keeps r²SCAN's own gap, which is about 4.6 eV on its k-mesh, though a mesh can miss the band edges.", "d is half of χ⁽²⁾, in Voigt's notation with x along a, y along b and z normal to both. Symmetry, and Kleinman's at low frequency, gives the entries that aren't listed, and all change sign in the inverted crystal.", "A powder's d is Kurtz and Perry's root mean square over orientations, which ignores phase matching. The largest d is a size, without its sign.", "Miller's ratio is the powder's d over the cube of the mean linear susceptibility.", "A direction in square brackets is a lattice vector's.", "The remaining notes are on the crystal's structure and ground state.", "The gap in r²SCAN+rVV10 is typically 20 to 30% too narrow, by our tests."], "values": {"powder_d_pm_per_V": 0.29, "largest_d_with_pump_and_harmonic_polarised_alike_pm_per_V": 0.49, "light_polarised_for_that_d": "along [011]", "d_pm_per_V": {"d23": -0.34, "d22": -0.18, "d16": 0.17, "d14": 0.17}, "refractive_indices_for_light_polarised": {"at θ = 75° from z and φ = 0° from x": 1.623, "along c": 1.685, "along b": 1.778}, "miller_ratio_pm_per_V": 0.044}, "structure": {"cell": {"a": 4.091, "b": 4.363, "c": 5.549, "beta": 104.79}, "sites": [["As", "2a", 0.165, 0, 0.2008], ["O", "2a", 0.1936, 0.6926, 0.9973], ["F", "2a", 0.1056, 0.2955, 0.6533]], "relaxed_in": "r²SCAN+rVV10", "starting_structure": "a calculated one from the Alexandria database"}, "ground_state": {"method": "r²SCAN+rVV10", "program": "dft", "energy_above_hull_meV_per_atom": 10, "magnetic_order": "none"}, "notes_on_the_results": {"notes": ["The remaining notes are on the crystal's structure and ground state.", "The crystal's relaxation began in space group P1 with 6 atoms in the primitive cell, and ended within 0.03 Å of the higher symmetry of space group P2_1.", "The crystal lies 10 meV per atom above another structure of this formula, one from Alexandria in space group Cc."]}, "run_times": {"this_property": ["r²SCAN DFPT Raman tensors and χ⁽²⁾ with their ground state (6 atoms, 48 k-points, 6×6×6 k-mesh for the field's response in a reduced basis): 6.9 min on 16 vCPUs (Intel Xeon)."]}}